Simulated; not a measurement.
{"formula": "MgCdTe2", "space_group": "Pmn2_1", "property": "surface energy and band edges", "of": {"face": "(0 1 0)", "terminations": ["CdTe, with CdTe at 1.36 Å beneath it as cut", "MgTe, with MgTe at 1.26 Å beneath it as cut"]}, "method": {"name": "r²SCAN+rVV10 on a slab, with HSE06 for the band edges that are marked so", "program": "dft", "known_error": "In our tests on ten faces, ionisation energies were on average 0.4 eV off in HSE06 and 0.8 in r²SCAN, and up to 1.1 and 1.7 too low (MgO), and seven faces' affinities 0.3 and 0.4 eV off on average, and up to 0.9 and 1.2; the surface energy is untested."}, "notes": ["The band edges are the crystal's own, and leave out the face's states in the gap, which either side may hold.", "The cut breaks 2.9 Cd–Te (2.83 Å) and 2.9 Mg–Te (2.78 Å) bonds per nm², for the two new faces together.", "The slab's two sides differ, so its energy and stress are their means, and any pair of numbers is in the order of the terminations.", "The slab is bare and stoichiometric. A learned potential (PET-OMat) chose its cut and starting positions, from which r²SCAN+rVV10 relaxed it, with its middle held. A reconstruction may have been missed.", "The remaining notes are on the crystal's structure and ground state.", "The gap in r²SCAN+rVV10 is typically 20 to 30% too narrow, by our tests.", "With spin–orbit coupling a gap in r²SCAN+rVV10 is usually too narrow, so it needn't be nearer the real one than the gap without."], "values": {"mean_surface_energy_J_per_m2": 0.38, "ionisation_energy_eV": [5.77, 5.84], "electron_affinity_eV": [3.76, 3.83], "ionisation_energy_hse06_eV": [5.99, 6.07], "electron_affinity_hse06_eV": [3.64, 3.72], "filled_surface_states_above_valence_top_eV": 0.12, "mean_tensile_surface_stress_averaged_over_directions_N_per_m": 0.2, "outer_atoms_move_out_from_slab_middle_A": [{"Te": 0.25, "Cd": -0.69}, {"Te": 0.23, "Mg": -0.66}]}, "structure": {"cell": {"a": 4.587, "b": 7.908, "c": 7.498}, "sites": [["Mg", "2a", 0, 0.0815, 0], ["Cd", "2a", 0, 0.4142, 0.4996], ["Te", "2a", 0, 0.0777, 0.372], ["Te", "2a", 0, 0.4134, 0.8768]], "relaxed_in": "r²SCAN+rVV10", "starting_structure": "a calculated one from the Alexandria database", "slab": {"atoms": 24, "thickness_A": 23.7, "surface_cell": {"a": 4.59, "b": 7.5, "gamma": 90.0}}}, "ground_state": {"method": "r²SCAN+rVV10", "program": "dft", "energy_above_hull_meV_per_atom": 3, "magnetic_order": "none"}, "notes_on_the_results": {"notes": ["The values leave out spin–orbit coupling, which takes the crystal's gap from 2.01 to 1.79 eV, and can move both band edges."]}, "run_times": {"this_property": ["The learned potential PET-OMat, first guess at the structure, which DFT may not use (8 atoms): 7 s on 4 vCPUs (Intel Xeon).", "The learned potential PET-OMat, screening and relaxations of candidate slabs, 4 runs (at most 128 atoms): from 20 s (1 face) to 2.9 min (13 faces) on 16 vCPUs (Intel Xeon), summing to 4.3 min.", "r²SCAN+rVV10 relaxation in a fixed cell, 6 runs (cell with vacuum): from 22 s (16 atoms, 12 k-points, 5 steps) to 46 s (40 atoms, 6 k-points, 5 steps) on 16 vCPUs (AMD EPYC), summing to 3.5 min.", "r²SCAN+rVV10 single point, 6 runs (cell with vacuum): from 17 s (24 atoms, 15 k-points) to 29 s (40 atoms, 9 k-points) on 16 vCPUs (AMD EPYC), summing to 2.2 min.", "r²SCAN+rVV10 single point, 7 runs: from 12 s (8 atoms, 54 k-points) to 38 s (24 atoms, 4 k-points, cell with vacuum) on 4 vCPUs (AMD EPYC), summing to 2.8 min.", "r²SCAN+rVV10 single point with band energies, 3 runs (cell with vacuum): from 41 s (24 atoms, 15 k-points, bands at 22 k-points) to 1.9 min (40 atoms, 9 k-points, bands at 16 k-points) on 16 vCPUs (AMD EPYC), summing to 4.0 min.", "r²SCAN+rVV10 single point with band energies (8 atoms, 45 k-points, bands at 1 k-point): 11 s on 4 vCPUs (AMD EPYC).", "HSE06 single point with band energies (8 atoms, 45 k-points, bands at 2 k-points): 30 s on 16 vCPUs (AMD EPYC).", "HSE06 single point, 3 runs (cell with vacuum): from 6.3 min (16 atoms, 6 k-points) to 15 min (24 atoms, 4 k-points) on 16 vCPUs (AMD EPYC), summing to 33 min.", "Together these used 13 vCPU-hours.", "These runs were for 3 cuts of its faces together."]}}